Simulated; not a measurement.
{"formula": "La3TlC", "space_group": "Pm-3m", "property": "plasma frequency and Fermi velocity", "method": {"name": "r²SCAN", "program": "The DFT code and BoltzTraP2 26.3.1", "known_error": "In our tests on 28 metals, its plasma frequencies missed the measured ones by 13% in the median and were mostly too high, most of all in the magnets Fe and FeSn, at 1.7 and 2.6 times the measured."}, "notes": ["BoltzTraP2 interpolated the bands from 385 irreducible k-points. The sums over the Fermi surface are at 300 K, without spin–orbit coupling. The plasma frequency is Drude's, unscreened. All electrons are taken to have one mean free path λ, which isn't calculated. Correlations that make electrons heavier are left out."], "structure": {"cell": {"a": 5.244}, "sites": [["La", "3c", 0, 0.5, 0.5], ["Tl", "1a", 0, 0, 0], ["C", "1b", 0.5, 0.5, 0.5]], "relaxed_in": "r²SCAN", "starting_structure": "a calculated one from the Materials Project"}, "values": {"plasma_frequency_eV": 2.16, "rms_fermi_velocity_1e5_m_per_s": 3.07, "resistivity_times_mean_free_path_1e-16_ohm_m2": 35.3}, "ground_state": {"method": "r²SCAN", "program": "dft", "energy_above_hull_meV_per_atom": 0, "magnetic_order": "none"}, "run_times": {"this_property": ["r²SCAN single point with band energies, 3 runs (5 atoms, 500 k-points): from 8 s (bands at 28 k-points) to 14 s (bands at 146 k-points) on 4 vCPUs (AMD EPYC), summing to 33 s.", "r²SCAN single point with band energies, 4 runs (5 atoms, 500 k-points): from 7 s to 9 s (both of those: bands at 320 k-points) on 16 vCPUs, summing to 32 s.", "BoltzTraP2, band interpolation and Boltzmann transport, 4 runs (5 atoms, 8 bands): from 4 s (28 irreducible k-points) to 6 s (385 irreducible k-points) on 4 vCPUs (AMD EPYC), summing to 20 s.", "Together these used 12 vCPU-minutes."]}}